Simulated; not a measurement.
{"formula": "Ba2CaV2O8", "space_group": "R-3m", "property": "effective masses", "method": {"name": "r²SCAN without spin–orbit coupling or phonons, as the bare bands' conductivity masses, averaged over each edge's carriers at 300 K", "program": "The DFT code and BoltzTraP2 26.3.1", "known_error": "We have no test on bands as narrow as its holes', whose masses depend strongly on the functional, and whose real carriers often hop as small polarons, while in our tests the electrons' masses of 12 semiconductors were 8% off HSE06's."}, "notes": ["A carrier's mass is the harmonic mean over directions.", "The distance to the next band is the least at one k-point, among the states within 0.1 eV of the edge.", "Coordinates of k are in the reciprocal axes of the conventional cell.", "The remaining notes are on the crystal's structure and ground state.", "In our tests on thirteen oxides of pentavalent V, the gap in r²SCAN was from 13% narrower than the measured one to 30% wider, and more often wider."], "structure": {"cell": {"a": 5.711, "c": 20.779}, "sites": [["Ba", "6c", 0, 0, 0.2014], ["Ca", "3a", 0, 0, 0], ["V", "6c", 0, 0, 0.4006], ["O", "6c", 0, 0, 0.3203], ["O", "18h", 0.1685, 0.8315, 0.0939]], "relaxed_in": "r²SCAN", "starting_structure": "a calculated one from the Open Quantum Materials Database"}, "values": {"electron_mass_mₑ": 2.4, "electron_masses_by_direction_mₑ": {"in the ab plane": 2.6, "along c": 2.1}, "electron_density_of_states_mass_mₑ": 4.8, "effective_density_of_conduction_states_at_300_K_per_cm3": 2.7e+20, "conduction_bottom_at": "zone-boundary point k = (0.5, 0, 0.5)", "distance_to_the_next_conduction_band_eV": 0.22, "hole_mass_mₑ": 4.0, "hole_masses_by_direction_mₑ": {"in the ab plane": 4.3, "along c": 3.4}, "hole_density_of_states_mass_mₑ": 8.9, "effective_density_of_valence_states_at_300_K_per_cm3": 6.7e+20, "valence_top_at": "zone-boundary point k = (0, 0, 1.5)", "distance_to_the_next_valence_band_eV": 0.0}, "ground_state": {"method": "r²SCAN", "program": "dft", "energy_above_hull_meV_per_atom": 54, "magnetic_order": "none"}, "notes_on_the_results": {"notes": ["Two bands meet at the valence top, to within 5 meV."]}, "run_times": {"this_property": ["r²SCAN single point with band energies (13 atoms, 4×4×4 k-mesh, bands at 40 k-points): 12 s on 4 vCPUs (AMD EPYC).", "r²SCAN single point with band energies, 4 runs (13 atoms, 4×4×4 k-mesh): from 8 s (bands at 167 k-points) to 12 s (bands at 320 k-points) on 16 vCPUs (AMD EPYC), summing to 39 s.", "BoltzTraP2, band interpolation and Boltzmann transport (13 atoms, 10 bands, 431 irreducible k-points): 8 s on 4 vCPUs (AMD EPYC).", "Together these used 12 vCPU-minutes."]}}